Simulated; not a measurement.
{"formula": "Sc3Si5", "space_group": "Fdd2", "property": "orbital make-up of the electronic states", "method": {"name": "r²SCAN, with Löwdin's projections of the states", "program": "our DFT code", "known_error": "In our tests on 61 crystals, our DFT code and VASP agreed within 0.05 eV on a centre and 1 point on a share nine times in ten, but another choice of orbitals often changes a share by 10 to 60% of itself, and typically moves a centre by 0.1 eV, or by 0.3 for an early metal's d and 0.7 for a metal's p."}, "notes": ["Our DFT code projects the states on free atoms' orbitals, made orthogonal by Löwdin's method, and our own script averages over energy, so counts and shares are approximate.", "A shell's centre is the mean energy of the middle 80% of its filled states, over all its element's atoms, and its marks are the means around their 10% and 90% points. Its count includes its share of the bonds, so a formally empty shell has one too.", "Energies are from the Fermi level, and states are counted down to −17 eV. A shell may have gaps between its marks, so its centre is a mean and needn't be a level. Weight in a distant band can pull a mark far out, and the centre too.", "Densities of states are of both spins, and are converged to about 5%, except beside narrow peaks and in dips. Those at the Fermi level are averaged over about 0.1 eV, so beside a steep edge they take in its tail.", "The rest of the states lies in shells that aren't named, such as most elements' outer s, or in no orbital, as between the atoms. Most metals' empty p shells aren't projected on, so their neighbours' counts and shares take in part of that weight.", "The d shell of Sc is wide enough to take in part of the neighbours' states, so its weight in the filled states and at the Fermi level can be too high."], "values": {"filled_shells": {"Sc 3d": {"electrons_per_atom": 2.1, "centre_eV": -2.22, "lower_mark_eV": -6.9, "upper_mark_eV": -0.4}, "Si 3p": {"electrons_per_atom": 3.0, "centre_eV": -3.84, "lower_mark_eV": -8.4, "upper_mark_eV": -1.2}}, "states_at_the_fermi_level_per_eV_per_atom": 0.34, "mean_states_per_eV_per_atom_in_ranges_from_the_fermi_level": {"−1.5 to 0 eV": 0.41, "−0.3 to 0 eV": 0.31, "0 to 0.3 eV": 0.32, "0 to 1.5 eV": 0.38}, "shares_at_the_fermi_level_percent": {"Sc 3d": 62, "Si 3p": 27, "the rest": 11}, "states_at_the_fermi_level_per_eV_per_atom_of_its_element": {"Sc 3d": 0.56, "Si 3p": 0.15}}, "structure": {"cell": {"a": 5.33, "b": 15.997, "c": 12.754}, "sites": [["Sc", "8a", 0, 0, 0], ["Sc", "16b", 0.0137, 0.1691, 0.5058], ["Si", "8a", 0, 0, 0.448], ["Si", "16b", 0.0001, 0.1644, 0.0871], ["Si", "16b", 0.055, 0.183, 0.9036]], "relaxed_in": "r²SCAN", "starting_structure": "a calculated one from the Alexandria database"}, "ground_state": {"method": "r²SCAN", "program": "our DFT code", "energy_above_hull_meV_per_atom": 31, "magnetic_order": "none"}, "notes_on_the_results": {"notes": ["Within 1.5 eV of the Fermi level the density of states, per eV and atom and averaged over about 0.1 eV, is highest (0.66) at the upper end of that range. Within 1.5 eV of the Fermi level it is lowest (0.13) at +0.50 eV."]}, "run_times": {"this_property": ["Our DFT code, r²SCAN single point with density of states (16 atoms, 8×8×8 k-mesh, 14×14×14 k-mesh for the density of states): 79 s on 16 vCPUs (AMD EPYC)."]}}